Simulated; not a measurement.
{"formula": "Na3Li(SO4)2·6H2O", "space_group": "R3c", "property": "relaxed structure and ground state", "method": {"name": "PBE+D3", "program": "dft", "in_general": "The crystal is relaxed with density functional theory in a plane-wave PAW code, using PBE+D3, with spin. That is PBE, a GGA functional, with the D3(BJ) correction for dispersion forces. DFT starts from a learned potential's guess (PET-MAD or PET-OMat) where that lies near the starting structure, and from the starting structure too where the guess goes far. A few collinear magnetic orders are tried wherever a moment survives, and the relaxation keeps the starting symmetry unless such an order lowers it. All this is at 0 K, for perfectly ordered crystals, without zero-point energy, spin–orbit coupling or a Hubbard U."}, "values": {"volume_Å3_per_atom": 9.61, "density_g_per_cm3": 2.03, "formation_energy_eV_per_atom": -1.431, "band_gap_eV": 5.33, "least_direct_gap_eV": 5.33, "magnetic_order": "none"}, "structure": {"cell": {"a": 8.409, "c": 30.143}, "sites": [["Na", "18b", 0.0275, 0.2627, 0], ["Li", "6a", 0, 0, 0.2604], ["H", "18b", 0, 0.3223, 0.8748], ["H", "18b", 0.0365, 0.4361, 0.4583], ["H", "18b", 0.1027, 0.339, 0.4244], ["H", "18b", 0.1493, 0.4572, 0.2397], ["S", "6a", 0, 0, 0.1483], ["S", "6a", 0, 0, 0.3989], ["O", "6a", 0, 0, 0.1969], ["O", "6a", 0, 0, 0.4484], ["O", "18b", 0.066, 0.1911, 0.3819], ["O", "18b", 0.1198, 0.4281, 0.208], ["O", "18b", 0.1454, 0.4283, 0.4494], ["O", "18b", 0.1869, 0.4839, 0.2973]], "relaxed_in": "PBE+D3", "starting_structure": "a calculated one from the Open Quantum Materials Database", "before_relaxation": {"space_group": "R3c", "cell": {"a": 8.251, "c": 29.656}, "sites": [["Na", "18b", 0.03, 0.2608, 0], ["Li", "6a", 0, 0, 0.2619], ["H", "18b", 0.0055, 0.3261, 0.8746], ["H", "18b", 0.0327, 0.4371, 0.4593], ["H", "18b", 0.0995, 0.3383, 0.4242], ["H", "18b", 0.1503, 0.4543, 0.2407], ["S", "6a", 0, 0, 0.1489], ["S", "6a", 0, 0, 0.3978], ["O", "6a", 0, 0, 0.198], ["O", "6a", 0, 0, 0.4479], ["O", "18b", 0.0655, 0.1936, 0.3806], ["O", "18b", 0.121, 0.4247, 0.2082], ["O", "18b", 0.1422, 0.4257, 0.4503], ["O", "18b", 0.1828, 0.4827, 0.2978]]}}, "notes_on_the_results": {"notes": ["Relaxed Na₃Li(SO₄)₂·6H₂O: space group R3c, 64 atoms in the primitive cell, 9.61 Å³ per atom, 2.03 g/cm³", "Neighbours: Na has 6 O at 2.36 to 2.62 Å [NaO₆ octahedron, uneven bonds, angles 78 to 104°]. Li has 4 O (1 at 1.91 and 3 at 1.95 Å) [LiO₄ tetrahedron]. H1, H2 and H4 have 1 O at 0.98 to 0.99 Å, and face 1 O at 1.76 to 1.88 Å (O–H···O 163 to 174°). H3 has 1 O at 0.99 Å, and faces 1 O at 1.71 Å (O–H···O 170°). S1 and S2 have 4 O at 1.47 to 1.51 Å. O1 has 1 S at 1.47 Å and 1 Li at 1.91 Å. O2 has 1 S at 1.49 Å and 3 Na at 2.62 Å. O3 and O6 have 1 S at 1.50 to 1.51 Å and 1 Na at 2.36 to 2.51 Å. O4 has 2 H at 0.98 and 0.99 Å (104° apart) and 2 Na at 2.37 Å (Na–O–Na 101°). O5 has 2 H at 0.99 Å (105° apart), 1 Li at 1.95 Å and 1 Na at 2.43 Å. The shortest Na–Na distance is 3.64 Å and Na–Li 3.78 Å.", "Formation energy: −1.431 eV per atom, from bcc Na (space group Im-3m), bcc Li (space group Im-3m), H₂ molecules, orthorhombic S₈ (space group Fddd) and O₂ molecules.", "Magnetism: no moments survive from a start with parallel spins.", "Band gap (PBE+D3): 5.33 eV, direct, at Γ."]}, "run_times": {"this_calculation": ["The learned potential PET-MAD, first guess at the structure, which DFT may not use (64 atoms): 16 s on 4 vCPUs (Intel Xeon).", "PBE+D3 single point, 2 runs (64 atoms): 21 s (25 k-points, spin-polarised) and 32 s (108 k-points) on 16 vCPUs.", "PBE+D3 relaxation (64 atoms, 25 k-points, 7 steps): 21 s on 16 vCPUs (Intel Xeon).", "PBE+D3 single point with band energies (64 atoms, 25 k-points, bands at 26 k-points): 57 s on 16 vCPUs (Intel Xeon).", "PBE+D3 single point with band energies (64 atoms, 25 k-points, bands at 4 k-points): 18 s on 4 vCPUs (AMD EPYC).", "s-dftd3, D3 dispersion energies at several volumes (64 atoms): 1 s on 4 vCPUs (Intel Xeon).", "Together these used 37 vCPU-minutes."]}}